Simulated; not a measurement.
{"property": "formation energy and charge levels of a defect in a 2D semiconductor or insulator", "host": "monolayer HfSe₂ (1T)", "formula": "HfSe2", "defect": "the atoms of O₂ on a site of Se", "symbol": "O₂_Se", "series": ["Groups on a site of Se, in monolayer HfSe₂, with what is put in changing", "Monolayers with O₂ on the site of an anion, with the host changing"], "method": "Plane-wave PAW DFT in our DFT code, on a free-standing monolayer that repeats only in its plane, with no symmetry and no vibrations. r²SCAN+rVV10 made 96 rough relaxations in a cell of 36 sites at one k-point, from different sites, remade bonds, random moves and net spins, and from the lowest neutral shapes among 120 relaxations in the learned potential PET-MAD and in another. r²SCAN+rVV10 relaxed the lowest few at each charge in the main cell of 108 sites at Γ, and HSE06, which has no dispersion here, relaxed the lowest few of those, and each charge's shape at the next. r²SCAN+rVV10 also tried HSE06's lowest. rev-vdW-DF2 relaxed only r²SCAN+rVV10's lowest, or failing that HSE06's. Each of these three functionals has its own lattice, which is held. Forces were brought under 0.025 eV/Å. The charges from −2 to +2 were tried. The screened hybrid is a single point on HSE06's structure. It is r²SCAN with a share of exact exchange that follows the sheet's calculated screening, from 8% at short range to 100% at long range. Spin–orbit coupling is only in the values that name it, which are single points with any moment along the normal. Each listed charge's lowest state in the main cell was tested by our DFT code's search for lower electronic states. A charged cell is corrected to a lone defect by our own form of the dielectric-slab correction (after Komsa and others, Phys. Rev. X 4, 031044), with r²SCAN+rVV10's static polarisabilities and the far atoms' potentials.", "lab_check_and_known_error": "This kind missed its lab check for levels, sites and ionisation energies, and passed it for the type of doping. The levels were measured by tunnelling in Mo and W dichalcogenides on substrates, while these sheets are free, and are themselves uncertain by 0.1 to 0.35 eV. With spin–orbit shifts added, HSE06's one-electron levels missed 21 measured depths by 0.30 eV on average (14% of the gap, against a mark of 10%), mostly by being shallower, and ordered 87% of clearly different pairs rightly. Its charge transition levels missed 12 by 0.29 eV (15%), the screened hybrid's by 0.27 (14%), and both ordered only 55% rightly. HSE06 had the measured type of doping in 24 of 26 cases, and the site, shape or spin in 10 of 14, some of them measured on thicker crystals, and two hosts' ionisation energies missed by 3% on average. Before doubtful measurements were set aside those were 25 of 29, 10 of 15 and, for three hosts, 6%. No formation energy was checked against a measurement. In r²SCAN+rVV10, and mostly in Mo and W dichalcogenides, a cell about twice as large moved formation energies and levels by 0.02 eV on average (under 1% of the mean energy or gap), though a shallow carrier's can move by 0.2. In that functional VASP repeated 49 formation energies to 0.02 eV on average (0.7% of their mean size), and 99 levels to under 0.01 eV (0.3% of the gap). In 59 cases from across this kind, a search with three times the starts found an HSE06 state that was over 0.1 eV lower (4% of a typical gap) at 10 of 195 charges, by up to 0.85 eV, though at none in a Mo or W dichalcogenide.", "definitions": "A defect counts as named while its guests stay near their sites and no other atom leaves its own by most of a bond. Other defects of the same atoms, such as swaps, weren't searched in full. Charge transition levels are thermodynamic, between the lowest shapes and spins found at each charge, and include the weakly screened energy of charging a sheet in vacuum. Of the band gaps, only the screened hybrid's and G₀W₀'s have that energy too, so a level just beyond another method's edge (a negative depth) can be inside a free sheet's gap. The screened hybrid's depths can be a few tenths of an eV too large, as its gap is mostly wider than G₀W₀'s and lacks spin–orbit coupling. A substrate or a dielectric would narrow the gap, and make donors and acceptors shallower. A carrier spreads over the cell if its mean weight on the outer half of the atoms is over 60% of that on all. A charge that is only such a carrier isn't counted, and a method that doesn't hold a charge has no value for its levels. A defect that is positive at mid-gap acts as a donor, and one that is negative as an acceptor, while a neutral one may still be a deep trap. There two charges are given where a level lies within 0.1 eV, and a neutral defect's spread carrier counts as given up. The screening length is 2π times the in-plane polarisability. One-electron levels are Kohn–Sham eigenvalues above that method's valence band, aligned by the far atoms with no charge correction. They're among the ten bands on either side of the last filled one, less those that spread over the cell. Without spin or spin–orbit coupling each holds two electrons. HSE06's solid reservoirs have r²SCAN+rVV10's cells, which are scaled to its own minimum unless they hold layers, chains or molecules. In a limit that is rich in one of the host's elements, the monolayer sets the other's, and no further compound is considered. A method in which the monolayer is unstable against its elements has no such limits. Heights count from the bent sheet, and nearest atoms are in Å from the defect's middle, with z along the normal. Moments are Hirshfeld's. A small v is a vacancy.", "notes": ["In HSE06 and r²SCAN+rVV10 neutral O₂_Se is metastable, since the same atoms are lower as another defect, which is described at the end. No barrier between them was calculated, and no other neutral value is of that form.", "O₂_Se(+2) fits the model of its charge poorly, so its correction is less sure.", "In HSE06 the level to the charge +1 lies well inside the valence band, and isn't listed.", "In the screened hybrid the charge +2 is stable over less than 0.15 eV, which is within the method's error."], "host_values": {"lattice_constants_Å": {"HSE06": [3.771], "r²SCAN+rVV10": [3.755], "rev-vdW-DF2": [3.75]}, "bonds_in_HSE06_Å": {"Hf–Se": [2.68]}, "band_gap_eV": {"HSE06": 1.36, "screened hybrid": 2.06, "r²SCAN+rVV10": 0.95, "rev-vdW-DF2": 0.57, "r²SCAN+rVV10 with spin–orbit coupling": 0.78, "G₀W₀ from r²SCAN, on HSE06's structure": 2.03}, "valence_band_from_the_vacuum_eV": {"HSE06": -6.14, "screened hybrid": -6.49, "r²SCAN+rVV10": -5.9, "rev-vdW-DF2": -5.69, "r²SCAN+rVV10 with spin–orbit coupling": -5.71}, "static_screening_length_in_r²SCAN+rVV10_Å": 133.8, "formation_energy_eV_per_formula_unit": {"HSE06": -4.65, "r²SCAN+rVV10": -4.4, "rev-vdW-DF2": -3.82}}, "formation_energy_when_neutral_eV": {"caution": "Some of these results are doubtful; see the notes after them.", "from O₂ gas and solid Se (P3_121)": {"HSE06": -4.02, "r²SCAN+rVV10": -4.53, "rev-vdW-DF2": -4.86}, "on the two limits": "They are lower bounds, since a guest's own compounds with the host's elements may form first, which can raise them by several eV.", "Hf-rich, with O from O₂ gas": {"HSE06": -6.34, "r²SCAN+rVV10": -6.74, "rev-vdW-DF2": -6.77}, "Se-rich, with O from O₂ gas": {"HSE06": -4.02, "r²SCAN+rVV10": -4.53, "rev-vdW-DF2": -4.86}, "notes_on_the_results": {"caution": ["The defect overlaps its images, so this value depends on the cell's size. In r²SCAN+rVV10 it moves by +0.16 eV from Γ to the zone's boundary. At the charge 0 the same atoms were 0.5 eV lower as another defect, in HSE06, which isn't counted."]}}, "charge_with_the_Fermi_level_at_mid_gap": {"HSE06": "0", "screened hybrid": "0 or -2", "r²SCAN+rVV10": "0 or -2", "rev-vdW-DF2": "0 or -1"}, "charges_stable_within_the_gap": {"HSE06": [0, -2], "screened hybrid": [2, 0, -2]}, "charge_transition_levels": [{"transition": "(+2/0)", "caution": "Some of these results are doubtful; see the notes after them.", "from_the_vacuum_eV": {"HSE06": -6.35, "screened hybrid": -6.45, "r²SCAN+rVV10": -6.43, "rev-vdW-DF2": -6.33, "r²SCAN+rVV10 with spin–orbit coupling": -6.42}, "above_the_valence_band_eV": {"HSE06": -0.21, "screened hybrid": 0.04, "r²SCAN+rVV10": -0.53, "rev-vdW-DF2": -0.64, "r²SCAN+rVV10 with spin–orbit coupling": -0.7}, "below_the_conduction_band_eV": {"HSE06": 1.57, "screened hybrid": 2.02, "r²SCAN+rVV10": 1.48, "rev-vdW-DF2": 1.21, "r²SCAN+rVV10 with spin–orbit coupling": 1.48}, "notes_on_the_results": {"caution": ["At the charge +2 the same atoms were 0.6 eV lower as another defect, in r²SCAN+rVV10's rough search, which isn't counted. At the charge 0 the same atoms were 0.5 eV lower as another defect, in HSE06, which isn't counted. In the screened hybrid the two carriers come together (negative U), as no stable state was found at the charge +1."]}}, {"transition": "(0/-1)", "caution": "Some of these results are doubtful; see the notes after them.", "from_the_vacuum_eV": {"HSE06": -5.05, "screened hybrid": -5.2, "r²SCAN+rVV10": -5.36, "rev-vdW-DF2": -5.49, "r²SCAN+rVV10 with spin–orbit coupling": -5.51}, "above_the_valence_band_eV": {"HSE06": 1.09, "screened hybrid": 1.29, "r²SCAN+rVV10": 0.54, "rev-vdW-DF2": 0.2, "r²SCAN+rVV10 with spin–orbit coupling": 0.21}, "below_the_conduction_band_eV": {"HSE06": 0.27, "screened hybrid": 0.76, "r²SCAN+rVV10": 0.41, "rev-vdW-DF2": 0.36, "r²SCAN+rVV10 with spin–orbit coupling": 0.58}, "notes_on_the_results": {"caution": ["A carrier spreads over the cell at one of the two charges, so this value depends on the cell's size. In r²SCAN+rVV10 it moves by +0.16 eV from Γ to the zone's boundary. At the charge 0 the same atoms were 0.5 eV lower as another defect, in HSE06, which isn't counted. In HSE06 the charge -1 is never the lowest (negative U)."]}}, {"transition": "(-1/-2)", "caution": "Some of these results are doubtful; see the notes after them.", "from_the_vacuum_eV": {"HSE06": -5.63, "screened hybrid": -5.65, "r²SCAN+rVV10": -5.41, "rev-vdW-DF2": -5.21, "r²SCAN+rVV10 with spin–orbit coupling": -5.24}, "above_the_valence_band_eV": {"HSE06": 0.51, "screened hybrid": 0.84, "r²SCAN+rVV10": 0.48, "rev-vdW-DF2": 0.48, "r²SCAN+rVV10 with spin–orbit coupling": 0.47}, "below_the_conduction_band_eV": {"HSE06": 0.85, "screened hybrid": 1.22, "r²SCAN+rVV10": 0.47, "rev-vdW-DF2": 0.09, "r²SCAN+rVV10 with spin–orbit coupling": 0.31}, "notes_on_the_results": {"caution": ["A carrier spreads over the cell, so this is a shallow, band-like level whose depth is mostly set by the cell's size, above all in the screened hybrid. In r²SCAN+rVV10 it moves by -0.19 eV from Γ to the zone's boundary. In HSE06 the charge -1 is never the lowest (negative U)."]}}, {"transition": "(0/-2)", "caution": "Some of these results are doubtful; see the notes after them.", "from_the_vacuum_eV": {"HSE06": -5.34, "screened hybrid": -5.43, "r²SCAN+rVV10": -5.39, "rev-vdW-DF2": -5.35, "r²SCAN+rVV10 with spin–orbit coupling": -5.38}, "above_the_valence_band_eV": {"HSE06": 0.8, "screened hybrid": 1.07, "r²SCAN+rVV10": 0.51, "rev-vdW-DF2": 0.34, "r²SCAN+rVV10 with spin–orbit coupling": 0.34}, "below_the_conduction_band_eV": {"HSE06": 0.56, "screened hybrid": 0.99, "r²SCAN+rVV10": 0.44, "rev-vdW-DF2": 0.22, "r²SCAN+rVV10 with spin–orbit coupling": 0.44}, "notes_on_the_results": {"caution": ["At the charge 0 the same atoms were 0.5 eV lower as another defect, in HSE06, which isn't counted."]}}], "agreement_of_the_methods": "HSE06, r²SCAN+rVV10 and rev-vdW-DF2 agree on the sign of the formation energy from the elements, and span 0.84 eV, or 17% of the largest. HSE06, screened hybrid, r²SCAN+rVV10 and rev-vdW-DF2 agree on its charge at mid-gap, though a level lies close to there. From the vacuum, the 4 functionals' (+2/0) levels span 0.12 eV, or 9% of HSE06's gap. From the vacuum, the 4 functionals' (0/-1) levels span 0.44 eV, or 32% of HSE06's gap. From the vacuum, the 4 functionals' (-1/-2) levels span 0.44 eV, or 32% of HSE06's gap. From the vacuum, the 4 functionals' (0/-2) levels span 0.09 eV, or 7% of HSE06's gap.", "states": [{"charge": 2, "method": "HSE06", "net_spin_μB": 0, "structure": "One Se lies 0.61 Å beyond the sheet's outer plane of atoms, bridging two atoms, with 1 Se at 2.37 Å and 2 Hf at 2.62 and 2.93 Å. One O lies 0.85 Å inwards and 0.20 Å sideways from a site of Se, with 3 Hf at 2.04, 2.10 and 2.14 Å. One O lies 1.37 Å inwards and 0.39 Å sideways from a site of Se, with 3 Hf at 2.03, 2.07 and 2.21 Å. Those two sites are 3.81 Å apart. Of the host's atoms, these have drawn together: Hf–Hf from 3.77 to 3.31 Å, Hf–Hf from 3.77 to 3.38 Å and Se–Se from 3.77 to 2.38 Å. Of the host's atoms, these have drawn apart: Hf–Se from 2.68 to 3.59 Å, Hf–Se from 2.68 to 3.62 Å and Hf–Se from 2.68 to 3.93 Å. The sheet bends by 0.2 Å across the cell.", "Bader_charges_e": ["Se -0.48", "O -1.35", "O -1.36"], "one_electron_levels_in_the_gap_eV": {"HSE06": [], "r²SCAN+rVV10 with spin–orbit coupling": []}, "charge_correction_eV": 1.77, "nearest_atoms": ["Se 1.43 0.67 -2.29", "O -0.44 -1.79 0.63", "O -0.69 0.59 -0.33", "Hf -2.19 -0.72 0.04", "Hf 1.12 -0.65 -0.05", "Hf 0.05 2.52 -0.48", "Hf -0.35 -3.77 -0.06", "Se 3.77 0.85 -1.94", "Se 1.67 1.60 1.38", "Se -2.28 -2.77 -1.67", "Se 1.55 -2.78 -1.65", "Se -2.99 1.42 1.75", "Se 1.85 3.96 -1.72", "Se 3.25 -1.54 1.39", "Se -2.06 3.62 -1.73", "Se -3.99 0.36 -1.64", "Se -2.17 -4.90 1.53", "Se 1.52 -4.86 1.52", "Se -4.05 -1.84 1.56", "Hf 3.60 2.83 -0.02", "Hf -4.06 2.71 -0.36"]}, {"charge": 0, "method": "HSE06", "net_spin_μB": 0, "structure": "One Se lies 0.50 Å beyond the sheet's outer plane of atoms, bridging two atoms, with 1 Se at 2.38 Å and 2 Hf at 2.61 and 2.92 Å. One O lies 0.97 Å inwards and 0.10 Å sideways from a site of Se, with 3 Hf at 2.08 and 2.10 (×2) Å. One O lies 0.47 Å inwards and 0.94 Å sideways from a site of Se, with 2 Hf at 1.93 and 1.99 Å. From it, that site's other neighbours are 1 Hf at 3.44 Å. Those two sites are 3.77 Å apart, in one plane of atoms. Of the host's atoms, these have drawn together: Hf–Hf from 3.77 to 3.39 Å and Hf–Hf from 3.77 to 3.42 Å.", "Bader_charges_e": ["Se -0.37", "O -1.36", "O -1.26"], "one_electron_levels_in_the_gap_eV": {"HSE06": [], "r²SCAN+rVV10 with spin–orbit coupling": []}, "nearest_atoms": ["Se -2.57 0.05 2.08", "O 2.75 0.06 0.52", "O -0.19 -0.12 1.08", "Hf 0.95 0.98 -0.02", "Hf -1.06 -1.75 0.35", "Hf 4.43 1.10 -0.17", "Hf 2.68 -1.93 -0.12", "Se -4.92 -0.03 1.75", "Hf -3.06 1.32 -0.15", "Se 0.69 -1.09 -1.69", "Se 4.64 -1.06 -1.75", "Se 2.70 2.33 -1.74", "Se 0.92 -3.09 1.58", "Se -3.01 -3.25 1.62", "Se -3.04 3.44 1.49", "Se 0.81 3.26 1.48", "Se -1.07 2.20 -1.52", "Se 4.51 3.24 1.46", "Se 6.35 0.10 1.46", "Se -2.96 -0.98 -1.45", "Se 4.53 -3.09 1.48", "Hf -4.84 -2.19 0.02"], "next_states_found": [{"higher_by_eV": {"HSE06": 0.14}, "net_spin_μB": 0, "structure": "One O lies 1.00 Å inwards and 0.11 Å sideways from a site of Se, with 3 Hf at 2.07 and 2.10 (×2) Å. One O lies 1.11 Å from the sheet's middle plane, in a hollow, with 1 Se at 1.89 Å and 2 Hf at 2.05 and 2.14 Å. Of the host's atoms, these have drawn together: Hf–Hf from 3.77 to 3.42 Å. Of the host's atoms, these have drawn apart: Hf–Se from 2.68 to 3.66 Å."}, {"higher_by_eV": {"HSE06": 0.86}, "net_spin_μB": 2, "structure": "One O lies 0.88 Å inwards and 0.26 Å sideways from a site of Se, with 3 Hf at 1.98 and 2.14 (×2) Å. One O lies 1.08 Å from the sheet's middle plane, in line with a site of Se on the sheet's far side along the normal, with 3 Hf at 2.05 (×2) and 2.09 Å. Of the host's atoms, these have drawn together: Hf–Hf from 3.77 to 3.18 Å, Hf–Hf from 3.77 to 3.32 Å and Hf–Hf from 3.77 to 3.33 Å. The sheet bends by 0.2 Å across the cell."}]}, {"charge": -1, "method": "HSE06", "net_spin_μB": 1, "structure": "One O lies 0.90 Å inwards and 0.27 Å sideways from a site of Se, with 3 Hf at 1.99 and 2.14 (×2) Å. One O lies 1.07 Å from the sheet's middle plane, in line with a site of Se on the sheet's far side along the normal, with 3 Hf at 2.05 (×2) and 2.09 Å. Of the host's atoms, these have drawn together: Hf–Hf from 3.77 to 3.18 Å and Hf–Hf from 3.77 to 3.32 Å (×2). The sheet bends by 0.2 Å across the cell.", "Bader_charges_e": ["O -1.33", "O -1.29"], "holes_spread_over_the_cell": 1, "one_electron_levels_in_the_gap_eV": {"HSE06": [], "r²SCAN+rVV10 with spin–orbit coupling": []}, "charge_correction_eV": 0.48, "nearest_atoms": ["O 0.00 -1.16 0.72", "O 0.00 1.16 1.21", "Hf 0.00 -2.95 -0.13", "Hf -1.59 0.21 0.32", "Hf 1.59 0.21 0.31", "Hf 0.00 3.13 0.49", "Se 2.26 2.48 1.82", "Se -2.26 2.48 1.83", "Se 0.00 1.37 -1.58", "Se -1.95 -1.89 -1.57", "Se 1.94 -1.89 -1.58", "Se 1.82 -4.16 1.48", "Se -1.82 -4.16 1.48", "Se 3.72 -0.93 1.63", "Se -3.72 -0.93 1.64"], "next_states_found": [{"higher_by_eV": {"HSE06": 0.18}, "net_spin_μB": 1, "structure": "One Se lies 0.65 Å outwards and 1.10 Å sideways from a site of Se, with 2 Hf at 2.61 and 2.81 Å. From it, that site's other neighbours are 1 Hf at 4.11 Å. One O lies 1.01 Å inwards and 0.17 Å sideways from a site of Se, with 3 Hf at 2.08 (×2) and 2.11 Å. One O lies 0.49 Å inwards and 1.21 Å sideways from a site of Se, with 2 Hf at 1.91 and 1.99 Å. Those two sites are 3.77 Å apart, in one plane of atoms. Of the host's atoms, these have drawn together: Hf–Hf from 3.77 to 3.37 Å. The sheet bends by 0.3 Å across the cell."}]}, {"charge": -2, "method": "HSE06", "net_spin_μB": 0, "structure": "One O lies 0.90 Å inwards and 0.27 Å sideways from a site of Se, with 3 Hf at 1.99 and 2.14 (×2) Å. One O lies 1.06 Å from the sheet's middle plane, in line with a site of Se on the sheet's far side along the normal, with 3 Hf at 2.05 (×2) and 2.09 Å. Of the host's atoms, these have drawn together: Hf–Hf from 3.77 to 3.18 Å and Hf–Hf from 3.77 to 3.32 Å (×2). The sheet bends by 0.3 Å across the cell.", "Bader_charges_e": ["O -1.33", "O -1.29"], "one_electron_levels_in_the_gap_eV": {"HSE06": [], "r²SCAN+rVV10 with spin–orbit coupling": []}, "charge_correction_eV": 1.77, "nearest_atoms": ["O -1.00 0.58 0.72", "O 1.00 -0.58 1.21", "Hf -2.55 1.47 -0.14", "Hf -0.61 -1.48 0.32", "Hf 0.98 1.27 0.31", "Hf 2.71 -1.56 0.50", "Se 1.03 -3.19 1.85", "Se 3.28 0.71 1.84", "Se 1.19 -0.69 -1.58", "Se -0.65 2.63 -1.58", "Se -2.60 -0.75 -1.58", "Se -2.69 3.65 1.47", "Se -4.51 0.50 1.48", "Se -2.66 -2.74 1.65", "Se 1.05 3.67 1.64"]}], "lowest_neutral_shapes_of_the_search": [{"method": "r²SCAN+rVV10, roughly, in the small cell", "above_the_lowest_eV": 0.0, "net_spin_μB": 0, "structure": "One Se lies 0.49 Å beyond the sheet's outer plane of atoms, bridging two atoms, with 1 Se at 2.41 Å and 2 Hf at 2.61 and 2.87 Å. One O lies 0.93 Å inwards and 0.10 Å sideways from a site of Se, with 3 Hf at 2.08 (×2) and 2.10 Å. One O lies 0.46 Å inwards and 0.95 Å sideways from a site of Se, with 2 Hf at 1.93 and 2.01 Å. From it, that site's other neighbours are 1 Hf at 3.42 Å. Those two sites are 3.75 Å apart, in one plane of atoms. Of the host's atoms, these have drawn together: Hf–Hf from 3.75 to 3.37 Å."}, {"method": "r²SCAN+rVV10, roughly, in the small cell", "above_the_lowest_eV": 0.12, "net_spin_μB": 0, "structure": "One O lies 0.94 Å inwards and 0.11 Å sideways from a site of Se, with 3 Hf at 2.07 and 2.11 (×2) Å. One O lies 1.14 Å from the sheet's middle plane, in a hollow, with 1 Se at 1.94 Å and 2 Hf at 2.04 and 2.13 Å. Of the host's atoms, these have drawn together: Hf–Hf from 3.75 to 3.40 Å. Of the host's atoms, these have drawn apart: Hf–Se from 2.67 to 3.68 Å."}, {"method": "r²SCAN+rVV10, roughly, in the small cell", "above_the_lowest_eV": 0.65, "net_spin_μB": 0, "structure": "One O lies 0.83 Å inwards and 0.14 Å sideways from a site of Se, with 3 Hf at 2.04, 2.08 and 2.17 Å. One O lies 0.98 Å from the sheet's middle plane, bridging two atoms, with 3 Hf at 2.02 (×2) and 2.39 Å. Of the host's atoms, these have drawn together: Hf–Hf from 3.75 to 3.21 Å, Hf–Hf from 3.75 to 3.31 Å and Se–Se from 3.75 to 2.42 Å. Of the host's atoms, these have drawn apart: Hf–Se from 2.67 to 3.40 Å and Hf–Se from 2.67 to 3.59 Å."}], "the_same_neutral_atoms_as_another_defect": {"lower_by_eV": {"HSE06": 0.52, "r²SCAN+rVV10": 0.55}, "method": "HSE06", "net_spin_μB": 0, "structure": "One Se lies 1.10 Å beyond the sheet's outer plane of atoms, in line with a site of Hf along the normal, with 1 Se at 2.33 Å and 1 Hf at 2.61 Å. One O lies 1.03 Å inwards and 0.10 Å sideways from a site of Se, with 3 Hf at 2.06 (×2) and 2.18 Å. One O lies 1.03 Å inwards and 0.10 Å sideways from a site of Se, with 3 Hf at 2.06 (×2) and 2.18 Å. Those two sites are 3.77 Å apart, in one plane of atoms. The sheet bends by 0.2 Å across the cell."}, "run_times": ["r²SCAN+rVV10 single point in our DFT code (36 atoms): 17 s on 4 vCPUs (AMD EPYC).", "r²SCAN+rVV10 rough relaxations of the search, up to eight in turn, in our DFT code, 17 runs (37 atoms): 232 to 1,778 s each on 4 vCPUs (AMD EPYC, Intel Xeon).", "relaxations with a learned potential, and not DFT (37 atoms): 17 s on one shared H100.", "relaxations with the learned potential PET-MAD, and not DFT (37 atoms): 147 s on 16 vCPUs (AMD EPYC).", "r²SCAN+rVV10 single point in our DFT code, 6 runs (108 to 109 atoms): 94 to 261 s each on 16 vCPUs (AMD EPYC, Intel Xeon).", "r²SCAN+rVV10 relaxation in our DFT code, 12 runs (109 atoms): 140 to 1,509 s each on 16 vCPUs (AMD EPYC, Intel Xeon).", "HSE06 single point in our DFT code (108 atoms): 19 s on one H100.", "HSE06 relaxation in our DFT code, 13 runs (109 atoms): 20 to 58 s each on one H100.", "r²SCAN+rVV10 search for a lower electronic state in our DFT code, 5 runs (109 atoms): 337 to 811 s each on 16 vCPUs (AMD EPYC, Intel Xeon).", "HSE06 search for a lower electronic state in our DFT code, 5 runs (109 atoms): 87 to 109 s each on one H100.", "screened hybrid single point in our DFT code (108 atoms): 45 s on one H200.", "screened hybrid single point with a search for a lower electronic state in our DFT code, 4 runs (109 atoms): 84 to 290 s each on one H100.", "rev-vdW-DF2 single point in our DFT code (108 atoms): 130 s on 16 vCPUs (AMD EPYC).", "rev-vdW-DF2 relaxation with a search for a lower electronic state in our DFT code, 4 runs (109 atoms): 162 to 390 s each on 16 vCPUs (AMD EPYC, Intel Xeon).", "r²SCAN+rVV10 spin–orbit single point in our DFT code (108 atoms): 25 s on one H200.", "r²SCAN+rVV10 spin–orbit single point with a search for a lower electronic state in our DFT code, 4 runs (109 atoms): 30 to 83 s each on one H100."]}